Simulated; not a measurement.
{"formula": "MgGeTe2", "space_group": "R-3m", "property": "point defect", "of": {"defect": "Te on Ge's site"}, "method": {"name": "r²SCAN+rVV10 supercell at one k-point, searched from several starting structures in PBEsol, corrected for its size, and set against HSE06's band edges", "program": "VASP 6.6.1, with our DFT code for the band edges and the permittivity, and pydefect 0.10.1 for the correction"}, "caution": "Some of these results are doubtful; see the notes after them.", "values": {"host_band_gap_eV": 0.63, "stable_charges": [2, 1, 0], "further_charges_may_be_stable": true, "transition_levels": [{"charges": "+2/+1", "above_valence_band_eV": 0.15, "below_conduction_band_eV": 0.47}, {"charges": "+1/0", "above_valence_band_eV": 0.17, "below_conduction_band_eV": 0.46}], "formation_energy_with_fermi_level_at_valence_band_top_eV": {"+2": 0.83, "+1": 0.99, "0": 1.16}, "formation_energy_with_fermi_level_in_mid_gap_eV": 1.16, "growth_for_these_energies": {"favours_the_defect": "most", "chemical_potentials_from_elements_at_0_K_eV": {"Te": -0.09, "Ge": -0.05}, "in_equilibrium_with": ["the phases into which the crystal would decompose, in its place", "solid GeTe from Alexandria", "solid MgTe from the Materials Project", "solid MgTe₂ from the Materials Project"]}, "opposite_growth": {"chemical_potentials_from_elements_at_0_K_eV": {"Te": -0.14, "Ge": 0.0}, "in_equilibrium_with": ["the phases into which the crystal would decompose, in its place", "elemental Ge", "solid GeTe from Alexandria"], "adds_to_formation_energy_eV": 0.1}, "unpaired_electrons": {"+2": 0, "+1": 1, "0": 0}, "capture_of_a_carrier": {"charge_before": 1, "captures": "electron", "zero_phonon_line_eV": 0.46, "relaxation_energy_eV": 0.18, "mean_phonon_energy_meV": 12, "huang_rhys_factor": 14.9, "classical_barrier_to_nonradiative_capture_eV": 0.1, "emission_peak_if_radiative_eV": 0.28, "emission_width_at_300_K_eV": 0.23}}, "structure": {"cell": {"a": 4.226, "c": 20.531}, "sites": [["Mg", "3a", 0, 0, 0], ["Ge", "3b", 0, 0, 0.5], ["Te", "6c", 0, 0, 0.2508]], "relaxed_in": "r²SCAN+rVV10", "starting_structure": "a calculated one from the Alexandria database"}, "ground_state": {"method": "r²SCAN+rVV10", "program": "our DFT code", "energy_above_hull_meV_per_atom": 80, "magnetic_order": "none"}, "notes_on_the_results": {"notes": ["Charges from +2 to 0 were calculated, in a supercell of 48 atoms whose images lie 11.1 Å apart. There, at one mean-value k-point, away from Γ, VASP relaxed twelve defect structures with PBEsol, and then, with r²SCAN+rVV10, the best at each charge that the defect held. A relaxation stops, often at its first step in the second functional, once it is predicted to gain under 4 meV more in the first or 8 meV in the second, and that gain is counted. One that runs out of steps may have up to 50 meV left. The size correction (after Kumagai and Oba) uses a static permittivity of 61 to over 200 by axis.", "Aligned by the mean electrostatic potential, HSE06's valence-band top lies 0.19 eV below r²SCAN+rVV10's, and its conduction-band bottom 0.02 eV above r²SCAN+rVV10's, whose gap is 0.42 eV with the supercell's settings. These values leave out spin–orbit coupling, which narrows the ground state's gap by 0.07 eV. Unless it is said below, a deep level stays put while those edges move, so its depth changes by that edge's shift.", "At a charge of +2, it has 6 Te at 3.00 to 3.04 Å, where Ge had 6 Te at 2.99 Å. At a charge of +1, with one unpaired electron and 43% of the atoms' spin on one Te, it has 6 Te at 2.99 to 3.25 Å, where Ge had 6 Te at 2.99 Å. At a charge of 0, it has 6 Te at 2.98 to 3.42 Å, where Ge had 6 Te at 2.99 Å.", "These energies put the crystal 80 meV per atom above its competing phases of other formulas, so it is taken as level with them, which narrows the chemical potentials' range or fixes them.", "At a charge of +1 the defect can capture an electron from the conduction-band bottom, which frees 0.46 eV. The atoms then move, by 3.3 amu^½ Å in mass-weighted distance, and give 0.18 eV to phonons, so the emission peaks at 0.28 eV. Of that relaxation, 0.06 eV is the correction for the cell's size, mostly for the ions' polarisation beyond it. The motion and its forces are only those within the cell. By the forces that set off that motion, the phonons' mean energy is 12 meV, and so the Huang–Rhys factor is 15. That makes the band 0.11 eV wide at half its height in the cold, and 0.23 eV at 300 K. The two states' parabolas cross 0.10 eV up, which is the classical barrier to capture without light. Any error in HSE06's gap passes into these energies. Stiff modes rule the phonons' mean energy, so the Huang–Rhys factor is a lower bound. In our tests in GaN, this method's emission peaks were 0.15 to 0.9 eV too low.", "No run was made at a negative charge, since the search stops where PBEsol shows no level of the defect's own for more electrons, so such a state isn't ruled out. That near the valence-band top, and at so high a charge, (+2/+1) may not lie in the gap at all, given the error of the correction for the cell's size.", "No growth is in equilibrium with so unstable a crystal. Its own atoms' chemical potentials are on average 0.08 eV higher than those that are used, and one element's may be many times that, which would shift the formation energies, but not the levels.", "The level (+2/+1) lies inside r²SCAN's own valence band, and would leave the gap if it moved with that edge to HSE06's. The level (+1/0) lies inside r²SCAN's own valence band, and would leave the gap if it moved with that edge to HSE06's. The charge +1 is stable by only 0.01 eV, which is within this method's error, so it may not be stable at all. Only the nearest neighbours are listed, so longer bonds may be left out.", "The remaining notes are on the crystal's structure and ground state.", "In r²SCAN+rVV10, a gap as narrow as this crystal's is often half the real one, or less."], "on_the_method": {"known_error": "This sort of defect wasn't checked systematically, but donors' levels deeper than 0.1 eV were 0.4 eV from measured ones on average, and anion vacancies' 0.6 eV; formation energies were 0.5 eV off for Schottky and Frenkel pairs, nearly all in halides, and a like calculation of neutral oxygen vacancies was 0.8 eV off."}}, "run_times": {"this_property": ["Our DFT code, r²SCAN single point, 2 runs (4 atoms): 5 s (108 k-points) and 5 s (392 k-points) on 4 vCPUs (AMD EPYC).", "Our DFT code, r²SCAN single point with band energies, 5 runs (4 atoms): from 5 s (242 k-points, bands at 19 k-points) to 9 s (242 k-points, bands at 150 k-points) on 4 vCPUs, summing to 33 s.", "Our DFT code, HSE06 single point with band energies (4 atoms, 196 k-points, bands at 7 k-points): 70 s on 16 vCPUs (Intel Xeon).", "Our DFT code, r²SCAN DFPT Γ-point phonons, permittivity and Born charges with their ground state (4 atoms, 196 k-points, 784-point k-mesh for the density and further k-points of its own for the field's response): 92 s on 4 vCPUs (Intel Xeon).", "Our DFT code, r²SCAN DFPT Γ-point phonons with their ground state (4 atoms, 500 k-points): 17 s on 16 vCPUs (Intel Xeon).", "pydefect, finite-size charge corrections, 9 runs: 2 to 3 s each on 4 vCPUs (AMD EPYC), summing to 21 s.", "Its runs, timed or not, include those on the perfect crystal, and any on an element, but not those behind its hull of competing phases."]}}